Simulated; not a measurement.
{"formula": "MgV2O2F6", "space_group": "P1", "property": "infrared spectrum", "method": {"name": "r²SCAN+U (U = 1 eV on V), from the harmonic vibrations at Γ and the Born charges, with those charges from Berry phases, and with the electronic permittivity in HSE06", "program": "dft", "known_error": "In our tests of r²SCAN on 200 measured infrared and Raman lines of 41 crystals, half of the frequencies were within 1.6% and nine in ten within 7%, soft ones worst, but no intensity was compared with a measurement; none of those tests was on a magnet."}, "notes": ["In our tests HSE06's electronic permittivity was 5% below the measured one in MnO, and 7 to 25% below PBEsol+U's in four oxides.", "By symmetry, the optical modes are 30A, seen in both Raman and infrared spectra.", "Only a few kinds of bond are examined in naming a mode's motion, so it may also stretch others.", "The lines are at their harmonic, transverse frequencies. Stability away from Γ wasn't calculated. Intensities are areas, averaged over directions and for a mole of the formula as it's written. A relative one has the largest as 100. Only the main shares of the kinetic energy are given.", "The remaining notes are on the crystal's structure and ground state.", "In our tests on five chlorides and bromides, the gap in r²SCAN with a U was up to 1.5 eV too narrow. We have tested no fluoride, whose gap may be several eV too narrow.", "r²SCAN+U can choose the wrong magnetic order, or give one to a crystal that really has none.", "A U can give moments to a compound with one d electron that really has none, as it does the metal SrVO₃, and VO₂, whose ions really pair."], "caution": "The crystal's structure or ground state is in some doubt; see the notes after the results.", "values": {"infrared_active_lines": 30, "strongest_line_cm-1": 857, "its_intensity_km_per_mol": 1159, "total_intensity_km_per_mol": 5502, "highest_polar_longitudinal_frequency_cm-1": 963, "lines": [{"frequency_cm-1": 89, "symmetry": "A", "relative_intensity": 0, "raman_active": true, "kinetic_energy": "F 71%, O 26%"}, {"frequency_cm-1": 109, "symmetry": "A", "relative_intensity": 2, "raman_active": true, "kinetic_energy": "F 70%, O 21%"}, {"frequency_cm-1": 135, "symmetry": "A", "relative_intensity": 0, "raman_active": true, "kinetic_energy": "F 66%"}, {"frequency_cm-1": 153, "symmetry": "A", "relative_intensity": 2, "raman_active": true, "kinetic_energy": "F 62%"}, {"frequency_cm-1": 176, "symmetry": "A", "relative_intensity": 0, "raman_active": true, "kinetic_energy": "F 72%, Mg 15%"}, {"frequency_cm-1": 190, "symmetry": "A", "relative_intensity": 1, "raman_active": true, "kinetic_energy": "F 79%"}, {"frequency_cm-1": 193, "symmetry": "A", "relative_intensity": 0, "raman_active": true, "kinetic_energy": "F 84%"}, {"frequency_cm-1": 201, "symmetry": "A", "relative_intensity": 5, "raman_active": true, "kinetic_energy": "F 67%, V 15%"}, {"frequency_cm-1": 211, "symmetry": "A", "relative_intensity": 0, "raman_active": true, "kinetic_energy": "F 57%, Mg 19%"}, {"frequency_cm-1": 249, "symmetry": "A", "relative_intensity": 9, "raman_active": true, "kinetic_energy": "F 57%, V 22%, O 20%"}, {"frequency_cm-1": 258, "symmetry": "A", "relative_intensity": 8, "raman_active": true, "kinetic_energy": "F 56%, O 32%"}, {"frequency_cm-1": 268, "symmetry": "A", "relative_intensity": 15, "raman_active": true, "kinetic_energy": "O 47%, F 35%"}, {"frequency_cm-1": 298, "symmetry": "A", "relative_intensity": 16, "raman_active": true, "kinetic_energy": "F 67%, V 25%"}, {"frequency_cm-1": 309, "symmetry": "A", "relative_intensity": 4, "raman_active": true, "kinetic_energy": "F 45%, O 29%, Mg 17%"}, {"frequency_cm-1": 334, "symmetry": "A", "relative_intensity": 4, "raman_active": true, "kinetic_energy": "F 56%, O 22%"}, {"frequency_cm-1": 342, "symmetry": "A", "relative_intensity": 2, "raman_active": true, "kinetic_energy": "F 50%, V 36%"}, {"frequency_cm-1": 357, "symmetry": "A", "relative_intensity": 15, "raman_active": true, "kinetic_energy": "O 46%, F 37%"}, {"frequency_cm-1": 389, "symmetry": "A", "relative_intensity": 2, "raman_active": true, "kinetic_energy": "F 36%, O 35%, Mg 22%"}, {"frequency_cm-1": 402, "symmetry": "A", "relative_intensity": 4, "raman_active": true, "kinetic_energy": "F 77%"}, {"frequency_cm-1": 427, "symmetry": "A", "relative_intensity": 14, "raman_active": true, "kinetic_energy": "V 63%"}, {"frequency_cm-1": 449, "symmetry": "A", "relative_intensity": 25, "raman_active": true, "kinetic_energy": "F 49%, Mg 37%"}, {"frequency_cm-1": 453, "symmetry": "A", "relative_intensity": 42, "raman_active": true, "kinetic_energy": "F 55%, Mg 23%"}, {"frequency_cm-1": 466, "symmetry": "A", "relative_intensity": 35, "raman_active": true, "kinetic_energy": "F 71%, V 18%"}, {"frequency_cm-1": 479, "symmetry": "A", "relative_intensity": 9, "raman_active": true, "kinetic_energy": "F 63%, Mg 30%"}, {"frequency_cm-1": 520, "symmetry": "A", "relative_intensity": 30, "raman_active": true, "kinetic_energy": "F 66%, V 25%"}, {"frequency_cm-1": 527, "symmetry": "A", "relative_intensity": 46, "raman_active": true, "kinetic_energy": "F 55%, V 40%"}, {"frequency_cm-1": 562, "symmetry": "A", "relative_intensity": 27, "raman_active": true, "kinetic_energy": "F 70%, V 22%"}, {"frequency_cm-1": 589, "symmetry": "A", "relative_intensity": 27, "raman_active": true, "kinetic_energy": "F 85%"}, {"frequency_cm-1": 857, "symmetry": "A", "relative_intensity": 100, "raman_active": true, "kinetic_energy": "O 75%, V 24%", "motion": "stretches V–O"}, {"frequency_cm-1": 935, "symmetry": "A", "relative_intensity": 26, "raman_active": true, "kinetic_energy": "O 81%, V 16%", "motion": "stretches V–O"}]}, "structure": {"cell": {"a": 5.279, "b": 5.279, "c": 5.955, "alpha": 90.31, "beta": 64.75, "gamma": 88.13}, "sites": [["Mg", "1a", 0, 0, 0], ["V", "1a", 0.4322, 0.2797, 0.5536], ["V", "1a", 0.9186, 0.7265, 0.5587], ["O", "1a", 0.2083, 0.4686, 0.5047], ["O", "1a", 0.6855, 0.539, 0.5432], ["F", "1a", 0.1111, 0.8315, 0.2264], ["F", "1a", 0.218, 0.9677, 0.6163], ["F", "1a", 0.2441, 0.2865, 0.9076], ["F", "1a", 0.6629, 0.1695, 0.2228], ["F", "1a", 0.7104, 0.0454, 0.6263], ["F", "1a", 0.826, 0.7271, 0.9045]], "relaxed_in": "r²SCAN+U (U = 1 eV on V)", "starting_structure": "a calculated one from the Materials Project"}, "ground_state": {"method": "r²SCAN+U", "program": "dft", "energy_above_hull_meV_per_atom": 63, "magnetic_order": "ferromagnetic", "kind_of_order_is_decided_in_this_method": false}, "notes_on_the_results": {"notes": ["The Born charges, as means over directions and each element's atoms, are 2.18 for Mg, 3.83 for V, −1.46 for O and −1.15 for F. A line's dipole needn't follow from the mean Born charges, since their principal values run from 3.09 to 4.67 for V, from −3.23 to −0.50 for O and from −3.14 to −0.51 for F.", "The remaining notes are on the crystal's structure and ground state.", "The magnetic order is undecided, since the lowest states are too close to rank with confidence."]}, "run_times": {"this_property": ["r²SCAN+U finite-difference Γ-point phonons with their ground state (11 atoms, 150 k-points, spin-polarised): 8.9 min on 16 vCPUs (Intel Xeon).", "r²SCAN+U single point with Berry-phase polarisation, 67 runs (11 atoms, 7×7×7 k-mesh, spin-polarised): 18 to 90 s each on 16 vCPUs, summing to 41 min.", "HSE06 single point (11 atoms, 60 k-points, spin-polarised): 2.8 min on 16 vCPUs (Intel Xeon).", "HSE06 DFPT permittivity and Born charges with their ground state (11 atoms, 60 k-points, further k-points of its own for the field's response, spin-polarised): 2.6 min on 32 vCPUs (AMD EPYC).", "Together these used 16 vCPU-hours."]}}